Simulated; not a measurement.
{"formula": "Tl5I4Br", "space_group": "Immm", "property": "electric field gradients and quadrupole couplings", "method": {"name": "r²SCAN+rVV10", "program": "dft", "known_error": "In our tests on 74 crystals, 83 quadrupole couplings of various elements lay typically 10% from the measured ones, and within 25% four times in five, though small ones can be far off."}, "notes": ["The gradients are for atoms at rest. Vzz is the tensor's principal value of largest size. A coupling is the size of eQVzz/h, for the isotope's tabulated quadrupole moment Q (Stone, IAEA, INDC(NDS)-0833, 2021). A site's number counts its element's sites in the structure's order.", "Spin–orbit coupling is left out, which can move the gradients at and beside Tl and I. In our tests it moved some heavy elements' by next to nothing, and Bi's in Bi₂Se₃ by over half.", "We haven't compared a gradient at Tl1, Tl2 and Tl3 with measurement, so the known error doesn't cover it.", "The remaining notes are on the crystal's structure and ground state.", "Without spin–orbit coupling, the gap in r²SCAN+rVV10 of a halide of Tl or Pb is typically about 10% too narrow.", "With spin–orbit coupling a gap in r²SCAN+rVV10 is usually too narrow, so it needn't be nearer the real one than the gap without."], "caution": "Some of these results are doubtful; see the notes after them.", "values": {"sites": {"Tl1": {"Vzz_1e21_V_per_m2": 8.11, "asymmetry": 0.03}, "Tl2": {"Vzz_1e21_V_per_m2": -1.24, "asymmetry": 0.49}, "Tl3": {"Vzz_1e21_V_per_m2": -1.96, "asymmetry": 0.71}, "I1": {"Vzz_1e21_V_per_m2": 0.94, "asymmetry": 0.19, "isotope": "127I", "quadrupole_coupling_size_MHz": 15.6, "highest_NQR_line_MHz": 4.64}, "I2": {"Vzz_1e21_V_per_m2": -0.45, "asymmetry": 0.41, "isotope": "127I", "quadrupole_coupling_size_MHz": 7.47, "highest_NQR_line_MHz": 2.18}, "Br": {"Vzz_1e21_V_per_m2": -1.62, "asymmetry": 0.85, "Vzz_axis": "along c", "isotope": "79Br", "quadrupole_coupling_size_MHz": 12.1, "highest_NQR_line_MHz": 6.73}}}, "structure": {"cell": {"a": 4.879, "b": 6.888, "c": 24.24}, "sites": [["Tl", "2a", 0, 0, 0], ["Tl", "4i", 0, 0, 0.2036], ["Tl", "4i", 0, 0, 0.4084], ["I", "4j", 0.5, 0, 0.1015], ["I", "4j", 0.5, 0, 0.3056], ["Br", "2d", 0.5, 0, 0.5]], "relaxed_in": "r²SCAN+rVV10", "starting_structure": "a calculated one from the Alexandria database"}, "ground_state": {"method": "r²SCAN+rVV10", "program": "dft", "energy_above_hull_meV_per_atom": 27, "magnetic_order": "none"}, "notes_on_the_results": {"notes": ["By Löwdin's projections, Br's p orbital along the axis of Vzz holds 1.80 electrons, and the two across it 1.79 each on average. These counts move charge from anions to cations, so they compare only between sites with like neighbours, and to about 0.03 electron. In our tests an imbalance of under 0.2 electron followed the gradient poorly.", "Where the asymmetry is near 1, Vzz's sign and axis say little."]}, "run_times": {"this_property": ["r²SCAN+rVV10 single point with electric field gradients (10 atoms, 96 k-points): 40 s on 4 vCPUs (Intel Xeon).", "r²SCAN+rVV10 single point (10 atoms, 96 k-points): 54 s on 4 vCPUs (Intel Xeon).", "Together these used 6.3 vCPU-minutes."]}}